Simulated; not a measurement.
{"material": "Sr(001) on W-ended WC(0001) (tungsten carbide structure)", "family": "metal films on conducting carbides and nitrides", "design": {"metal": "Sr(001)", "substrate": "WC(0001):W"}, "interface": "Sr(001) on W-ended WC(0001) (tungsten carbide structure)", "metal_structure": "fcc", "model": "A clean film on a clean face, at 0 K. It is strained to a common cell with at least six of its atoms to a layer, and never to a smaller one or a multiple of that, even where the two lattices match, so it usually meets the face at many different sites. The work of adhesion is the work to part them, or twice the metal's surface energy if that is less. The contact angle follows from it by the Young–Dupré equation.", "method": "r²SCAN+rVV10 with PAW at 450 eV, in the DFT code. The learned potential PET-MAD searched for the face's reconstruction and the film's placing, and DFT relaxed the lowest that it found, with the ceramic's lower half held and the film's outer layers rigid. There is no dipole correction. Each material's crystal and surface energy, and an insulator's band edges, were calculated once beforehand, and aren't among this design's timed runs.", "check_against_measurements": {"summary": "The work of adhesion was compared with published wetting, mostly read at second hand (Samsonov 1980, Xiao 1996, Nicholas 1998, Frage 2002, and others). Nearly all is of liquid drops, whose works were divided by 0.78, the median ratio of the liquids' measured tensions to the calculated surface energies. Only six pairs on these crystals were scored, too few for a verdict. Changes between Ag, Cu, Co and Ni on TiN were 0.89 J/m² off, against 1.68 for predicting none. The one change of substrate was 2.7 J/m² off, against a single doubtful angle for Co on ZrN, so the least change is supported only for a change of metal. On TiN and TiC, Ag, Cu, Co and Sn came out 0.5 to 1.2 J/m² too high. Pairs that reacted in the laboratory or were disputed were left out, though some are allowed here, such as Co on TiC. The angle was not scored, and the height is unchecked. Those six are all on the rock salt structure. Two that were found later, Cu on Mo₂C and Ag on Ti₂SnC, were missed by 0.1 and 0.2 J/m². The second was calculated to wet fully, so its value is just twice silver's surface energy. The other structures are unchecked, as are films of Sb, Bi and compounds.", "properties": {"work of adhesion": {"bar": "missed, with an error in a change of 1.30 J/m² where at most 0.45 was allowed, on 4 independent changes where 8 were needed", "least_change_taken_as_resolved": "1.5 J/m²"}}}, "work_of_adhesion_J_per_m2": 0.84, "work_to_part_J_per_m2": 1.81, "work_to_part_before_sides_relax_J_per_m2": 1.84, "work_to_part_by_PET_MAD_J_per_m2": 1.74, "given_back_as_sides_relax_J_per_m2": {"film": 0.02, "ceramic": 0.01}, "contact_angle_degrees": 0, "metal_surface_energy_J_per_m2": 0.42, "ceramic_surface_energy_mean_of_both_faces_J_per_m2": 5.39, "first_layer_above_highest_ceramic_atom_angstrom": 2.98, "first_layer_to_nearest_ceramic_atom": {"Sr–W": {"least_angstrom": 3.01, "mean_angstrom": 3.26, "film_atoms": 6, "film_atoms_near_the_least": 3, "near_means_within_angstrom": 0.35}, "Sr–C": {"least_angstrom": 4.38, "mean_angstrom": 4.53, "film_atoms": 6, "film_atoms_near_the_least": 6, "near_means_within_angstrom": 0.35}}, "in_the_top_angstrom_of_a_cell_of_the_bare_face": "1 W", "area_angstrom2": 109.8, "film_principal_strains": [0.0165, -0.0218], "angle_as_laid_between_film_shortest_in_plane_bond_and_face_shortest_repeat_degrees": 0.0, "k_mesh": [3, 2, 1], "structure_relaxed_by_PET_MAD": {"cell_angstrom": [[-4.36, 7.552, 0.0], [-8.72, -10.069, 0.0], [0.0, 0.0, 30.098]], "elements": ["W", "W", "W", "W", "W", "W", "W", "W", "W", "W", "W", "W", "W", "W", "W", "C", "C", "C", "C", "C", "C", "C", "C", "C", "C", "C", "C", "C", "C", "C", "W", "W", "W", "W", "W", "W", "W", "W", "W", "W", "W", "W", "W", "W", "W", "C", "C", "C", "C", "C", "C", "C", "C", "C", "C", "C", "C", "C", "C", "C", "W", "W", "W", "W", "W", "W", "W", "W", "W", "W", "W", "W", "W", "W", "W", "C", "C", "C", "C", "C", "C", "C", "C", "C", "C", "C", "C", "C", "C", "C", "Sr", "Sr", "Sr", "Sr", "Sr", "Sr", "Sr", "Sr", "Sr", "Sr", "Sr", "Sr", "Sr", "Sr", "Sr", "Sr", "Sr", "Sr", "Sr", "Sr", "Sr", "Sr", "Sr", "Sr"], "positions_angstrom": [[-10.173, -2.513, 12.285], [-8.715, -0.02, 12.285], [-7.244, 2.528, 12.279], [-5.824, 5.051, 12.268], [-8.713, -5.042, 12.286], [-7.285, -2.532, 12.242], [-5.81, -0.004, 12.304], [-4.349, 2.496, 12.269], [-2.915, 5.026, 12.282], [-7.244, -7.542, 12.237], [-5.825, -5.024, 12.285], [-4.36, -2.517, 12.305], [-2.903, -0.001, 12.221], [-1.453, 2.519, 12.305], [0.004, -0.004, 12.306], [-10.171, -4.196, 10.905], [-8.731, -1.674, 10.886], [-7.266, 0.835, 10.905], [-5.805, 3.359, 10.896], [-8.73, -6.716, 10.898], [-7.268, -4.208, 10.886], [-5.805, -1.675, 10.904], [-4.376, 0.835, 10.887], [-2.9, 3.35, 10.895], [-11.634, -1.688, 10.899], [-5.795, -6.704, 10.89], [-4.361, -4.194, 10.906], [-2.918, -1.691, 10.888], [-1.435, 0.848, 10.895], [-4.361, 5.881, 10.895], [-10.176, -2.519, 9.471], [-8.718, 0.002, 9.47], [-7.266, 2.518, 9.476], [-5.813, 5.034, 9.47], [-8.723, -5.036, 9.471], [-7.266, -2.517, 9.469], [-5.816, -0.001, 9.473], [-4.36, 2.518, 9.469], [-2.906, 5.035, 9.476], [-7.266, -7.552, 9.47], [-5.81, -5.034, 9.471], [-4.362, -2.52, 9.473], [-2.906, 0.0, 9.467], [-1.453, 2.518, 9.472], [0.001, 0.0, 9.472], [-10.173, -4.196, 8.089], [-8.72, -1.678, 8.089], [-7.267, 0.839, 8.089], [-5.813, 3.356, 8.089], [-8.72, -6.713, 8.089], [-7.267, -4.196, 8.089], [-5.813, -1.678, 8.089], [-4.36, 0.839, 8.089], [-2.907, 3.356, 8.089], [-11.627, -1.678, 8.089], [-5.813, -6.713, 8.089], [-4.36, -4.196, 8.089], [-2.907, -1.678, 8.089], [-1.453, 0.839, 8.089], [-4.36, 5.874, 8.089], [-10.177, -2.516, 6.59], [-8.723, 0.001, 6.59], [-7.27, 2.518, 6.59], [-5.817, 5.036, 6.59], [-8.723, -5.033, 6.59], [-7.27, -2.516, 6.59], [-5.817, 0.001, 6.59], [-4.363, 2.518, 6.59], [-2.91, 5.036, 6.59], [-7.27, -7.551, 6.59], [-5.817, -5.033, 6.59], [-4.363, -2.516, 6.59], [-2.91, 0.001, 6.59], [-1.456, 2.518, 6.59], [-0.003, 0.001, 6.59], [-10.18, -4.195, 5.5], [-8.727, -1.677, 5.5], [-7.273, 0.84, 5.5], [-5.82, 3.357, 5.5], [-8.727, -6.712, 5.5], [-7.273, -4.195, 5.5], [-5.82, -1.677, 5.5], [-4.367, 0.84, 5.5], [-2.913, 3.357, 5.5], [-11.633, -1.677, 5.5], [-5.82, -6.712, 5.5], [-4.367, -4.195, 5.5], [-2.913, -1.677, 5.5], [-1.46, 0.84, 5.5], [-4.367, 5.874, 5.5], [-7.247, 7.555, 15.139], [-10.941, 5.431, 15.168], [-14.551, 3.347, 15.185], [-9.413, 11.349, 15.155], [-8.646, 1.72, 15.147], [-12.264, -0.372, 15.149], [-4.34, 6.738, 18.464], [-7.973, 4.64, 18.462], [-11.606, 2.539, 18.476], [-6.517, 10.506, 18.461], [-10.149, 8.411, 18.46], [-13.784, 6.314, 18.475], [-7.248, 7.573, 21.566], [-10.882, 5.475, 21.566], [-14.515, 3.378, 21.566], [-9.428, 11.349, 21.566], [-8.702, 1.699, 21.566], [-12.335, -0.398, 21.566], [-4.342, 6.734, 24.598], [-7.975, 4.636, 24.598], [-11.608, 2.538, 24.598], [-6.522, 10.51, 24.598], [-10.155, 8.412, 24.598], [-13.789, 6.314, 24.598]]}, "structure_relaxed_by_DFT": {"cell_angstrom": [[-4.36, 7.552, 0.0], [-8.72, -10.069, 0.0], [0.0, 0.0, 30.098]], "elements": ["W", "W", "W", "W", "W", "W", "W", "W", "W", "W", "W", "W", "W", "W", "W", "C", "C", "C", "C", "C", "C", "C", "C", "C", "C", "C", "C", "C", "C", "C", "W", "W", "W", "W", "W", "W", "W", "W", "W", "W", "W", "W", "W", "W", "W", "C", "C", "C", "C", "C", "C", "C", "C", "C", "C", "C", "C", "C", "C", "C", "W", "W", "W", "W", "W", "W", "W", "W", "W", "W", "W", "W", "W", "W", "W", "C", "C", "C", "C", "C", "C", "C", "C", "C", "C", "C", "C", "C", "C", "C", "Sr", "Sr", "Sr", "Sr", "Sr", "Sr", "Sr", "Sr", "Sr", "Sr", "Sr", "Sr", "Sr", "Sr", "Sr", "Sr", "Sr", "Sr", "Sr", "Sr", "Sr", "Sr", "Sr", "Sr"], "positions_angstrom": [[-10.176, -2.511, 12.27], [-8.71, -0.016, 12.272], [-7.259, 2.523, 12.265], [-5.824, 5.04, 12.26], [-8.717, -5.038, 12.271], [-7.277, -2.522, 12.24], [-5.813, 0.005, 12.291], [-4.361, 2.508, 12.26], [-2.916, 5.03, 12.272], [-7.251, -7.542, 12.239], [-5.824, -5.016, 12.272], [-4.357, -2.517, 12.291], [-2.903, 0.003, 12.218], [-1.464, 2.529, 12.291], [0.003, -0.014, 12.291], [-10.175, -4.195, 10.923], [-8.73, -1.676, 10.902], [-7.267, 0.837, 10.92], [-5.813, 3.358, 10.909], [-8.73, -6.716, 10.914], [-7.271, -4.203, 10.902], [-5.803, -1.671, 10.924], [-4.374, 0.839, 10.902], [-2.906, 3.354, 10.914], [-11.635, -1.684, 10.914], [-5.8, -6.704, 10.912], [-4.362, -4.194, 10.92], [-2.915, -1.689, 10.902], [-1.434, 0.851, 10.917], [-4.363, 5.876, 10.914], [-10.176, -2.518, 9.465], [-8.72, 0.002, 9.465], [-7.268, 2.517, 9.466], [-5.814, 5.034, 9.462], [-8.723, -5.035, 9.465], [-7.266, -2.516, 9.461], [-5.814, 0.0, 9.467], [-4.361, 2.518, 9.462], [-2.907, 5.035, 9.467], [-7.268, -7.552, 9.463], [-5.812, -5.034, 9.465], [-4.361, -2.517, 9.467], [-2.907, 0.001, 9.458], [-1.452, 2.519, 9.468], [0.001, 0.001, 9.468], [-10.173, -4.196, 8.089], [-8.72, -1.678, 8.089], [-7.267, 0.839, 8.089], [-5.813, 3.356, 8.089], [-8.72, -6.713, 8.089], [-7.267, -4.196, 8.089], [-5.813, -1.678, 8.089], [-4.36, 0.839, 8.089], [-2.907, 3.356, 8.089], [-11.627, -1.678, 8.089], [-5.813, -6.713, 8.089], [-4.36, -4.196, 8.089], [-2.907, -1.678, 8.089], [-1.453, 0.839, 8.089], [-4.36, 5.874, 8.089], [-10.177, -2.516, 6.59], [-8.723, 0.001, 6.59], [-7.27, 2.518, 6.59], [-5.817, 5.036, 6.59], [-8.723, -5.033, 6.59], [-7.27, -2.516, 6.59], [-5.817, 0.001, 6.59], [-4.363, 2.518, 6.59], [-2.91, 5.036, 6.59], [-7.27, -7.551, 6.59], [-5.817, -5.033, 6.59], [-4.363, -2.516, 6.59], [-2.91, 0.001, 6.59], [-1.456, 2.518, 6.59], [-0.003, 0.001, 6.59], [-10.18, -4.195, 5.5], [-8.727, -1.677, 5.5], [-7.273, 0.84, 5.5], [-5.82, 3.357, 5.5], [-8.727, -6.712, 5.5], [-7.273, -4.195, 5.5], [-5.82, -1.677, 5.5], [-4.367, 0.84, 5.5], [-2.913, 3.357, 5.5], [-11.633, -1.677, 5.5], [-5.82, -6.712, 5.5], [-4.367, -4.195, 5.5], [-2.913, -1.677, 5.5], [-1.46, 0.84, 5.5], [-4.367, 5.874, 5.5], [-7.29, 7.543, 15.228], [-10.925, 5.444, 15.274], [-14.498, 3.382, 15.305], [-9.376, 11.374, 15.298], [-8.695, 1.697, 15.27], [-12.344, -0.407, 15.251], [-4.345, 6.736, 18.474], [-7.974, 4.636, 18.459], [-11.601, 2.531, 18.485], [-6.517, 10.499, 18.476], [-10.15, 8.405, 18.46], [-13.786, 6.317, 18.484], [-7.245, 7.572, 21.576], [-10.879, 5.474, 21.576], [-14.512, 3.376, 21.576], [-9.425, 11.348, 21.576], [-8.699, 1.698, 21.576], [-12.332, -0.4, 21.576], [-4.339, 6.732, 24.608], [-7.972, 4.635, 24.608], [-11.605, 2.537, 24.608], [-6.519, 10.508, 24.608], [-10.152, 8.411, 24.608], [-13.786, 6.313, 24.608]]}, "work_of_adhesion_is_capped": "The calculated work to part is larger than the metal's own work of cohesion, so the work of adhesion is the latter. The work to part is the interface's, and a margin of under about 0.1 J/m² doesn't settle which would break first.", "run_times": ["search of a film's placings with PET-MAD (114 atoms): 123 s on 16 vCPUs (AMD EPYC).", "r²SCAN+rVV10 relaxation of a slab, 5 runs (24 to 114 atoms): 30 to 486 s each on 16 vCPUs (AMD EPYC, Intel Xeon)."]}